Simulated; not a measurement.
{"material": "Pm-3m LaPd₃(111) on I4/mcm Zr₂Ni(110)", "family": "joints between two conductors", "design": {"substrate": "Zr2Ni", "film": "LaPd3", "fit": 1}, "method": "One abrupt interface between two stoichiometric slabs in vacuum, at 0 K, with the film strained to the substrate. Indices are on the axes of each space group's standard setting. Each crystal was relaxed beforehand in r²SCAN+rVV10 in VASP. The learned potential PET-MAD ranked its faces and endings, and with D3 chose the arrangement, and but for magnetic metals and some other magnets set the film's thinning and inner displacements and each slab's far face, which DFT holds as they are. r²SCAN+rVV10 in our DFT code (PAW, 480 eV, dipole correction) relaxed up to 6 Å on each side of the interface, and the same atoms of each slab alone, for up to three pairs of endings. The values are those of the pair with the highest work of separation less the cost of its two cuts, which is the potential's less what the bare slabs gain in DFT.", "check_against_measurements": {"summary": "The works were compared with published values for 30 pairs. The 6 pairs of solid elements, whose values rest on estimated surface energies, were 0.27 J/m² off (root mean square), but the 24 of a metal on a carbide, nitride or boride, mostly measured as liquid drops and then raised by 28% (the median by which the solid metals' calculated surface energies exceed their liquids' measured surface tensions), were 1.3 J/m² too high on average, and their differences hardly beat predicting none (1.15 against 1.26 J/m²). The work functions of 41 faces, nearly all of elements, were 0.31 eV off, and 0.11 eV too low on average. Works between other compounds, and the distance, are unchecked. About a fifth of the library was added after this comparison: most of its magnets, ordered alloys and semimetals, every crystal of over 24 atoms, and those with Pr, Nd or a noble gas.", "properties": {"work of separation": {"bar": "missed, with an error in a change of 1.18 J/m², against a bar of 0.45 and 1.44 for predicting no change", "least_change_taken_as_resolved": "1.45 J/m²"}, "contact potential": {"bar": "missed, with an error in a change of 0.41 eV, against a bar of 0.30 and 0.82 for predicting no change", "least_change_taken_as_resolved": "0.45 eV"}}}, "warnings": ["Nothing tests how far the two crystals would react in time, or whether this interface could be grown. Other faces, endings or oxygen contents can give very different values."], "substrate": {"formula": "Zr2Ni", "space_group": "I4/mcm", "lattice_lengths_A": [6.451, 6.451, 5.235], "face": "(110)", "cells_in_the_ending": 1, "outer_planes_before_relaxing": "Zr₂, Zr at 1.5 Å, Ni₂ at 2.3 Å", "on_the_relaxed_bare_face": "each element's outermost atom lies at a depth of 0.0 Å for Zr and 2.1 Å for Ni", "bare_work_function_eV": 3.49}, "film": {"formula": "LaPd3", "space_group": "Pm-3m", "lattice_lengths_A": [4.184, 4.184, 4.184], "face": "(111)", "cells_in_the_ending": 1, "outer_planes_before_relaxing": "LaPd₃, LaPd₃ at 2.4 Å", "on_the_relaxed_bare_face": "each element's outermost atom lies at a depth of 0.0 Å for La and 0.2 Å for Pd", "note": "The lattice lengths are the unstrained crystal's, and the bare levels the strained film's.", "bare_work_function_eV": 3.71}, "fit": "3 cells of LaPd₃(111) on 4 of Zr₂Ni(110), with [11-2] along [001], in 95.5 Å² and 132 atoms; the film is strained by +2.8% and +2.2% in the plane and −2.1% along its normal", "values": {"work_of_separation_J_per_m2": 3.11, "shortest_distance_across_A": 2.73, "contact_potential_eV": 0.22}, "standard_errors": {}, "definitions": {"work_of_separation_J_per_m2": "The energy to part the interface into two relaxed slabs, with the film still strained.", "shortest_distance_across_A": "The shortest distance between an atom of the substrate and one of the film.", "contact_potential_eV": "The film's work function less the substrate's, on the bare faces that join."}, "search": ["the learned potential PET-MAD, with D3's dispersion, relaxed 32 placings of 2 pairs of endings, and has a work of separation of 3.23 J/m² for this one", "Zr₂Ni ends, before relaxing and in one cell of its face, in Zr₂, Zr at 1.5 Å, Ni₂ at 2.3 Å", "LaPd₃ ends, before relaxing and in one cell of its face, in LaPd₃, LaPd₃ at 2.4 Å"], "other_endings": ["in the same DFT with Zr₂Ni ending in Zr, Ni₂ at 0.8 Å, Zr at 1.6 Å, which ranks 0.19 J/m² behind: contact potential +0.10 eV and work of separation 2.92 J/m², with a bare work function of 3.62 eV for Zr₂Ni and Pd–Ni nearest across (its joined cell's furthest atom, of Pd, moved 0.91 Å)"], "bonding": "shortest distance across 2.73 Å (Pd–Zr, the film's atom first); contacts within 1.17 times their covalent radii and 0.7 Å of both atoms' shortest: Pd–Zr 22.0 per nm² at 2.73–3.27 Å, La–Zr 6.3 per nm² at 3.21–3.24 Å", "structure": {"cell_A": [[10.47, 0.0, 0.0], [5.235, 9.123, 0.0], [0.0, 0.0, 38.4]], "symbols": "Zr Ni Ni Zr Zr Zr Zr Ni Ni Zr Zr Zr Zr Ni Ni Zr Zr Zr Zr Ni Ni Zr Zr Zr Zr Ni Ni Zr Zr Zr Zr Ni Ni Zr Zr Zr Zr Ni Ni Zr Zr Zr Zr Ni Ni Zr Zr Zr Zr Ni Ni Zr Zr Zr Zr Ni Ni Zr Zr Zr Zr Ni Ni Zr Zr Zr Zr Ni Ni Zr Zr Zr La Pd Pd Pd La Pd Pd Pd La Pd Pd Pd La Pd Pd Pd La Pd Pd Pd La Pd Pd Pd La Pd Pd Pd La Pd Pd Pd La Pd Pd Pd La Pd Pd Pd La Pd Pd Pd La Pd Pd Pd La Pd Pd Pd La Pd Pd Pd La Pd Pd Pd", "substrate_atoms": 72, "positions_from_the_learned_potential_A": [[5.23, 2.28, 7.32], [3.92, 4.56, 7.96], [6.54, 4.57, 7.96], [2.62, 2.28, 8.8], [5.23, 3.77, 10.22], [5.23, 0.79, 10.22], [2.62, 2.28, 11.75], [6.54, 4.56, 12.54], [3.93, 4.56, 12.54], [5.24, 2.28, 13.32], [2.62, 3.78, 14.84], [2.62, 0.79, 14.84], [5.23, 2.32, 16.36], [3.95, 4.55, 17.13], [6.52, 4.55, 17.12], [2.61, 2.3, 18.11], [5.26, 3.73, 19.53], [5.2, 0.79, 19.18], [7.85, 6.85, 7.32], [1.31, 0.0, 7.96], [3.92, 0.0, 7.96], [5.23, 6.84, 8.8], [7.85, 8.33, 10.22], [7.85, 5.35, 10.22], [5.23, 6.84, 11.75], [3.93, 0.0, 12.54], [1.31, 0.0, 12.54], [7.85, 6.84, 13.32], [5.23, 8.32, 14.82], [5.23, 5.36, 14.83], [7.88, 6.84, 16.32], [6.53, 9.12, 17.11], [9.18, 9.11, 17.09], [5.26, 6.82, 18.08], [7.85, 8.36, 19.14], [7.85, 5.31, 19.14], [10.47, 2.28, 7.32], [9.16, 4.56, 7.96], [11.77, 4.57, 7.96], [7.85, 2.28, 8.8], [10.46, 3.77, 10.22], [10.46, 0.79, 10.22], [7.85, 2.28, 11.75], [11.78, 4.56, 12.54], [9.16, 4.56, 12.54], [10.47, 2.28, 13.32], [7.85, 3.77, 14.83], [7.85, 0.78, 14.84], [10.47, 2.24, 16.35], [9.18, 4.56, 17.08], [11.76, 4.57, 17.11], [7.84, 2.23, 18.08], [10.42, 3.73, 19.18], [10.49, 0.8, 19.48], [13.09, 6.85, 7.32], [6.54, 0.0, 7.96], [9.16, 0.0, 7.96], [10.47, 6.84, 8.8], [13.08, 8.33, 10.22], [13.08, 5.35, 10.22], [10.47, 6.84, 11.75], [9.16, 0.0, 12.54], [6.54, 0.0, 12.54], [13.09, 6.84, 13.32], [10.47, 8.34, 14.83], [10.47, 5.34, 14.82], [13.07, 6.83, 16.32], [11.76, 9.09, 17.11], [14.42, 9.12, 17.12], [10.48, 6.83, 18.35], [13.17, 8.28, 19.17], [13.15, 5.37, 19.17], [10.55, 6.85, 31.08], [2.71, 2.25, 30.9], [7.95, 8.4, 30.9], [5.27, 0.76, 30.89], [7.06, 0.76, 28.64], [9.71, 8.31, 28.63], [4.47, 2.33, 28.64], [12.25, 6.84, 28.64], [3.57, 0.76, 26.28], [11.43, 5.32, 26.28], [11.43, 8.36, 26.28], [8.81, 6.84, 26.28], [10.55, 6.84, 23.89], [2.72, 2.25, 23.99], [7.96, 8.36, 23.92], [5.32, 0.74, 23.94], [7.14, 0.94, 21.74], [9.68, 8.26, 21.26], [9.73, 5.39, 21.26], [12.21, 6.87, 21.34], [5.31, 3.81, 31.08], [13.18, 8.33, 30.9], [13.19, 5.36, 30.9], [5.27, 6.84, 30.89], [7.06, 6.84, 28.64], [4.47, 5.27, 28.63], [14.94, 8.42, 28.64], [7.01, 3.8, 28.64], [14.04, 6.84, 26.28], [6.19, 2.28, 26.28], [6.19, 5.32, 26.28], [3.57, 3.8, 26.28], [5.31, 3.81, 23.89], [13.15, 8.35, 23.92], [13.16, 5.34, 23.91], [5.28, 6.85, 23.98], [6.88, 6.84, 21.76], [4.25, 5.51, 21.48], [4.37, 1.98, 21.55], [7.31, 3.9, 21.49], [10.55, 0.77, 31.08], [7.95, 5.29, 30.9], [7.95, 2.32, 30.9], [10.51, 3.8, 30.89], [12.29, 3.8, 28.64], [9.71, 2.23, 28.63], [9.71, 5.37, 28.64], [1.78, 0.76, 28.64], [8.81, 3.8, 26.28], [6.19, 8.36, 26.28], [11.43, 2.28, 26.28], [8.81, 0.76, 26.28], [10.55, 0.76, 23.92], [7.96, 5.32, 23.93], [7.95, 2.32, 23.99], [10.57, 3.83, 23.94], [12.39, 3.62, 21.74], [9.65, 2.51, 21.57], [14.75, 8.25, 21.5], [2.0, 0.65, 21.48]], "relaxed_positions_A": [[5.23, 2.28, 7.32], [3.92, 4.56, 7.96], [6.54, 4.57, 7.96], [2.62, 2.28, 8.8], [5.23, 3.77, 10.22], [5.23, 0.79, 10.22], [2.62, 2.28, 11.75], [6.54, 4.56, 12.54], [3.93, 4.56, 12.54], [5.24, 2.28, 13.32], [2.61, 3.79, 14.83], [2.61, 0.78, 14.84], [5.23, 2.34, 16.34], [3.96, 4.55, 17.1], [6.53, 4.53, 17.11], [2.59, 2.35, 18.05], [5.24, 3.71, 19.57], [5.2, 0.78, 19.12], [7.85, 6.85, 7.32], [1.31, 0.0, 7.96], [3.92, 0.0, 7.96], [5.23, 6.84, 8.8], [7.85, 8.33, 10.22], [7.85, 5.35, 10.22], [5.23, 6.84, 11.75], [3.93, 0.0, 12.54], [1.31, 0.0, 12.54], [7.85, 6.84, 13.32], [5.24, 8.29, 14.83], [5.26, 5.38, 14.83], [7.94, 6.84, 16.31], [6.53, 9.14, 17.1], [9.17, 9.13, 17.05], [5.3, 6.83, 18.02], [7.86, 8.38, 19.1], [7.85, 5.29, 19.11], [10.47, 2.28, 7.32], [9.16, 4.56, 7.96], [11.77, 4.57, 7.96], [7.85, 2.28, 8.8], [10.46, 3.77, 10.22], [10.46, 0.79, 10.22], [7.85, 2.28, 11.75], [11.78, 4.56, 12.54], [9.16, 4.56, 12.54], [10.47, 2.28, 13.32], [7.85, 3.77, 14.84], [7.85, 0.77, 14.83], [10.45, 2.21, 16.33], [9.18, 4.55, 17.05], [11.77, 4.57, 17.07], [7.83, 2.2, 18.03], [10.4, 3.75, 19.11], [10.49, 0.84, 19.55], [13.09, 6.85, 7.32], [6.54, 0.0, 7.96], [9.16, 0.0, 7.96], [10.47, 6.84, 8.8], [13.08, 8.33, 10.22], [13.08, 5.35, 10.22], [10.47, 6.84, 11.75], [9.16, 0.0, 12.54], [6.54, 0.0, 12.54], [13.09, 6.84, 13.32], [10.47, 8.36, 14.82], [10.48, 5.33, 14.82], [13.06, 6.83, 16.32], [11.77, 9.09, 17.07], [14.42, 9.12, 17.1], [10.49, 6.84, 18.56], [13.2, 8.26, 19.14], [13.2, 5.4, 19.14], [10.53, 6.86, 31.08], [2.7, 2.26, 30.9], [7.93, 8.41, 30.9], [5.25, 0.77, 30.9], [7.04, 0.77, 28.65], [9.69, 8.32, 28.64], [4.45, 2.34, 28.64], [12.23, 6.85, 28.64], [3.55, 0.77, 26.29], [11.41, 5.33, 26.29], [11.41, 8.37, 26.29], [8.79, 6.85, 26.29], [10.54, 6.85, 23.9], [2.69, 2.26, 23.95], [7.94, 8.37, 23.93], [5.31, 0.74, 23.93], [7.13, 0.93, 21.7], [9.7, 8.28, 21.28], [9.72, 5.41, 21.27], [12.21, 6.85, 21.35], [5.29, 3.82, 31.08], [13.16, 8.34, 30.9], [13.17, 5.37, 30.9], [5.25, 6.85, 30.9], [7.04, 6.85, 28.65], [4.45, 5.28, 28.64], [14.92, 8.42, 28.64], [6.99, 3.81, 28.64], [14.02, 6.85, 26.29], [6.17, 2.29, 26.29], [6.17, 5.33, 26.29], [3.55, 3.81, 26.29], [5.29, 3.8, 23.91], [13.14, 8.36, 23.91], [13.15, 5.34, 23.91], [5.26, 6.85, 23.96], [6.9, 6.85, 21.75], [4.27, 5.49, 21.47], [4.36, 2.0, 21.52], [7.25, 3.92, 21.49], [10.53, 0.78, 31.08], [7.93, 5.3, 30.9], [7.93, 2.33, 30.9], [10.49, 3.81, 30.9], [12.27, 3.81, 28.65], [9.69, 2.24, 28.64], [9.69, 5.38, 28.64], [1.76, 0.77, 28.64], [8.79, 3.81, 26.29], [6.17, 8.37, 26.29], [11.41, 2.29, 26.29], [8.79, 0.77, 26.29], [10.53, 0.77, 23.92], [7.94, 5.32, 23.93], [7.92, 2.32, 23.96], [10.54, 3.83, 23.93], [12.36, 3.65, 21.69], [9.61, 2.55, 21.52], [14.74, 8.24, 21.48], [2.0, 0.66, 21.48]], "largest_force_eV_per_A": 0.029}, "run_times": ["structure search with the learned potential PET-MAD and D3 (132 atoms): 137 s on 16 vCPUs (Intel Xeon).", "r²SCAN+rVV10 relaxation of a slab in our DFT code, 5 runs (60 to 132 atoms): 56 to 660 s each on 16 vCPUs (Intel Xeon).", "r²SCAN+rVV10 single point of a slab in our DFT code, 5 runs (60 to 132 atoms): 117 to 669 s each on 16 vCPUs (Intel Xeon)."]}